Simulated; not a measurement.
{"formula": "MgHg2Cd2Se5", "space_group": "I-4m2", "property": "surface energy and band edges", "of": {"face": "(1 1 10)", "termination": "MgHg2Cd2Se5, with MgHg2Cd2Se5 at 2.15 Å beneath it as cut"}, "method": {"name": "r²SCAN+rVV10 on a slab, with HSE06 for the band edges that are marked so", "program": "dft", "known_error": "In our tests on ten faces, ionisation energies were on average 0.4 eV off in HSE06 and 0.8 in r²SCAN, and up to 1.1 and 1.7 too low (MgO), and seven faces' affinities 0.3 and 0.4 eV off on average, and up to 0.9 and 1.2; the surface energy is untested."}, "notes": ["The cut breaks 3.1 Cd–Se (2.64 to 2.65 Å), 3.1 Hg–Se (2.66 Å) and 1.5 Mg–Se (2.57 Å) bonds per nm², for the two new faces together.", "The slab is bare and stoichiometric. A learned potential (PET-OMat) chose its cut and starting positions, from which r²SCAN+rVV10 relaxed it, with its middle held. A reconstruction may have been missed.", "The values leave out spin–orbit coupling.", "The remaining notes are on the crystal's structure and ground state.", "Without spin–orbit coupling, a narrow gap in r²SCAN+rVV10 of a compound of Sb, Te, Hg or Tl can be too wide as well as too narrow."], "values": {"surface_energy_J_per_m2": 0.43, "ionisation_energy_eV": 5.74, "electron_affinity_eV": 5.24, "ionisation_energy_hse06_eV": 6.01, "electron_affinity_hse06_eV": 5.04, "gap_at_face_eV": 0.5, "tensile_surface_stress_averaged_over_directions_N_per_m": 0.3, "outer_atoms_move_out_from_slab_middle_A": {"Se": {"least": 0.13, "greatest": 0.27}, "Cd": -0.54, "Hg": -0.58, "Mg": -0.49}}, "structure": {"cell": {"a": 4.307, "c": 30.334}, "sites": [["Mg", "2a", 0, 0, 0], ["Hg", "4e", 0, 0, 0.1987], ["Cd", "4e", 0, 0, 0.403], ["Se", "2c", 0, 0.5, 0.25], ["Se", "4f", 0, 0.5, 0.0463], ["Se", "4f", 0, 0.5, 0.6473]], "relaxed_in": "r²SCAN+rVV10", "starting_structure": "a calculated one, made by putting other elements into a structure from the Materials Project or the Crystallography Open Database and relaxing it with the learned potential PET-OMat", "slab": {"atoms": 80, "thickness_A": 17.2, "surface_cell": {"a": 6.09, "b": 21.49, "gamma": 90.0}}}, "ground_state": {"method": "r²SCAN+rVV10", "program": "dft", "energy_above_hull_meV_per_atom": 19, "magnetic_order": "none"}, "run_times": {"this_property": ["The learned potential PET-OMat, first guess at the structure, which DFT may not use (10 atoms): 9 s on 4 vCPUs (Intel Xeon).", "The learned potential PET-OMat, screening and relaxations of candidate slabs, 3 runs (at most 128 atoms): from 41 s (1 face) to 3.8 min (14 faces) on 16 vCPUs, summing to 5.2 min.", "r²SCAN+rVV10 single point, 11 runs: from 15 s (20 atoms, 25 k-points, cell with vacuum) to 2.5 min (80 atoms, 10 k-points, cell with vacuum) on 16 vCPUs (AMD EPYC), summing to 12 min.", "r²SCAN+rVV10 single point, 2 runs: 29 s (20 atoms, 9 k-points, cell with vacuum) and 52 s (10 atoms, 160 k-points) on 4 vCPUs (AMD EPYC).", "r²SCAN+rVV10 relaxation in a fixed cell, 6 runs (cell with vacuum): from 30 s (20 atoms, 16 k-points, 6 steps) to 4.3 min (80 atoms, 8 k-points, 7 steps) on 16 vCPUs (AMD EPYC), summing to 13 min.", "r²SCAN+rVV10 single point with band energies, 3 runs (cell with vacuum): from 81 s (40 atoms, 25 k-points, bands at 20 k-points) to 5.8 min (80 atoms, 7 k-points, bands at 15 k-points) on 16 vCPUs (AMD EPYC), summing to 12 min.", "r²SCAN+rVV10 single point with band energies, 2 runs (10 atoms, bands at 1 k-point): 12 s (49 k-points) and 15 s (81 k-points) on 4 vCPUs (AMD EPYC).", "HSE06 single point with band energies (10 atoms, 49 k-points, bands at 1 k-point): 56 s on 16 vCPUs (AMD EPYC).", "HSE06 single point (20 atoms, 9 k-points, cell with vacuum): 7.0 min on 16 vCPUs (AMD EPYC).", "HSE06 single point, 2 runs (50 atoms, cell with vacuum): 32 min (4 k-points) and 93 min (3 k-points) on 32 vCPUs (AMD EPYC).", "Together these used 80 vCPU-hours.", "These runs were for 3 cuts of its faces together."]}}